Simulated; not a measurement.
{"material": "amorphous Ga₂Zn₂O₅ on monolayer MoS₂", "family": "amorphous insulators on monolayer channels", "design": {"channel": "MoS2", "host": "Ga", "guest": "Zn", "share": 0.5, "nitrogen": 0}, "what": "one cell of amorphous Ga₂Zn₂O₅", "formula": "Ga30Zn30O75", "method": "Quenched from the melt with the learned potential PET-MAD, which also gave the vibrations, and relaxed with its cell in r²SCAN (our DFT code). The gap with vibrations is from one snapshot, so its difference from the gap at rest is noisy. A gap is at Γ. It passes over one filled level for every 20 anions, and up to as many empty ones that are spread over fewer than ten atoms. The optical permittivity is from r²SCAN in VASP.", "check_against_measurements": {"summary": "This method failed its check, against 20 barriers for holes by photoemission on MoS₂ and WS₂ of one or more layers. A change of insulator was 1.31 eV off (root mean square), where 0.5 was allowed and predicting no change gives 1.28. The values were 1.0 eV off, and the worst, one each of TiO₂ and ZnO, 2.5 eV. Three changes of channel on silica were 0.95 eV off, against 0.57. Six conduction edges by internal photoemission were from 0.4 eV too low to 1.4 eV too high. These figures are from before hydrogen was tethered to the anions in the melt. The channel's gap, which the barrier for electrons subtracts, is unchecked, as are the density, the permittivity and the bonds.", "properties": {}}, "caveats": ["By our own rule, a cell is partly crystallised if its cations' strongest Bragg peak is over half a perfect crystal's. Glassy ones have 0.15 to 0.4 of it, and some lie between.", "The hybrid's gaps of these glasses can miss those of real films by about 2 eV either way. Silica's is 9.9 eV against a measured 8.9 (Afanas'ev and Stesmans, 2000)."], "quench_ps": 15.0, "partly_crystallised": false, "density_g_cm3": 4.813, "optical_permittivity_zz": 3.426, "gap_ev": {"r2scan": 2.067, "hse06": 3.293, "dielectric_dependent_pbe0": 4.443, "dielectric_dependent_pbe0_with_vibrations": 4.364}, "cations": {"Ga": {"anions_around": 4.133, "median_bond_angstrom": 1.851}, "Zn": {"anions_around": 3.833, "median_bond_angstrom": 1.967}}, "largest_force_left_ev_angstrom": 0.032, "structure_from_learned_potential": {"lattice_angstrom": [[12.159, 0.0, 0.0], [0.0, 12.159, 0.0], [0.0, 0.0, 12.159]], "sites_fractional": [["Ga", 0.7237, 0.6208, 0.4245], ["Zn", 0.712, 0.7661, 0.909], ["Ga", 0.7491, 0.9804, 0.0547], ["O", 0.8749, 0.6088, 0.4004], ["Ga", 0.986, 0.0718, 0.9965], ["Zn", 0.395, 0.8258, 0.692], ["Ga", 0.6115, 0.7073, 0.6623], ["Zn", 0.1616, 0.7627, 0.5878], ["O", 0.0227, 0.9366, 0.0467], ["O", 0.3155, 0.7373, 0.5875], ["Zn", 0.1226, 0.9423, 0.3194], ["Zn", 0.7962, 0.2145, 0.9202], ["Zn", 0.4844, 0.4514, 0.39], ["O", 0.328, 0.5161, 0.4649], ["O", 0.7278, 0.0002, 0.4928], ["Ga", 0.1782, 0.1613, 0.1499], ["Zn", 0.5816, 0.9708, 0.5753], ["O", 0.6008, 0.318, 0.6224], ["Ga", 0.8751, 0.9175, 0.8238], ["Ga", 0.7978, 0.4518, 0.0527], ["O", 0.876, 0.3384, 0.9898], ["O", 0.9739, 0.683, 0.0681], ["O", 0.4292, 0.3159, 0.4533], ["O", 0.8128, 0.8656, 0.1335], ["O", 0.2248, 0.9709, 0.8791], ["Ga", 0.9803, 0.9289, 0.5827], ["Zn", 0.347, 0.0784, 0.5754], ["O", 0.738, 0.9392, 0.9006], ["O", 0.0905, 0.8708, 0.6802], ["O", 0.6416, 0.0669, 0.6926], ["Zn", 0.1642, 0.2838, 0.737], ["Ga", 0.3722, 0.9432, 0.9035], ["O", 0.1991, 0.6241, 0.2424], ["Zn", 0.5287, 0.4493, 0.6908], ["O", 0.6729, 0.6672, 0.7925], ["O", 0.6142, 0.6237, 0.1926], ["O", 0.9179, 0.8275, 0.4946], ["Zn", 0.6095, 0.9591, 0.8047], ["Ga", 0.97, 0.1512, 0.7404], ["O", 0.9797, 0.0328, 0.8455], ["O", 0.9478, 0.0822, 0.6037], ["O", 0.3245, 0.97, 0.6783], ["Zn", 0.0587, 0.3509, 0.5046], ["Zn", 0.9457, 0.4305, 0.7471], ["O", 0.6466, 0.4931, 0.3941], ["Ga", 0.3389, 0.4331, 0.8586], ["Ga", 0.787, 0.0729, 0.6317], ["O", 0.2561, 0.1499, 0.4753], ["O", 0.463, 0.6633, 0.3722], ["Zn", 0.6711, 0.4791, 0.2332], ["Ga", 0.2598, 0.7542, 0.1908], ["O", 0.8419, 0.1007, 0.0263], ["O", 0.4009, 0.9141, 0.0498], ["O", 0.6573, 0.4072, 0.0826], ["Ga", 0.5546, 0.2366, 0.4964], ["Ga", 0.1299, 0.4819, 0.9118], ["Ga", 0.7548, 0.13, 0.4068], ["O", 0.2626, 0.2711, 0.2121], ["Ga", 0.1832, 0.9815, 0.736], ["Zn", 0.4646, 0.0002, 0.3836], ["Ga", 0.5616, 0.3614, 0.9753], ["O", 0.0718, 0.1922, 0.0357], ["Ga", 0.9805, 0.1766, 0.302], ["O", 0.6287, 0.7921, 0.0357], ["O", 0.937, 0.4385, 0.5793], ["O", 0.5042, 0.8786, 0.4676], ["Ga", 0.9594, 0.8267, 0.1267], ["O", 0.0286, 0.2148, 0.4408], ["O", 0.4992, 0.233, 0.0879], ["Ga", 0.4691, 0.5997, 0.2197], ["O", 0.2518, 0.0545, 0.0827], ["O", 0.8385, 0.9255, 0.6801], ["Ga", 0.7117, 0.5261, 0.8267], ["Ga", 0.9792, 0.5549, 0.4958], ["O", 0.8766, 0.7751, 0.8767], ["Zn", 0.948, 0.4495, 0.2788], ["Ga", 0.9308, 0.6454, 0.9271], ["O", 0.7988, 0.5646, 0.9493], ["O", 0.0091, 0.2897, 0.777], ["O", 0.7015, 0.7582, 0.3479], ["Zn", 0.6386, 0.2177, 0.7449], ["O", 0.0771, 0.4588, 0.0539], ["O", 0.7686, 0.2068, 0.5383], ["O", 0.9856, 0.3059, 0.2187], ["O", 0.033, 0.8171, 0.257], ["Zn", 0.3249, 0.2184, 0.3512], ["O", 0.4455, 0.4536, 0.2346], ["O", 0.585, 0.4493, 0.8467], ["O", 0.5588, 0.8483, 0.6922], ["O", 0.6272, 0.2301, 0.9068], ["O", 0.0934, 0.0886, 0.2534], ["O", 0.2055, 0.3573, 0.8704], ["Zn", 0.7791, 0.3468, 0.6066], ["Ga", 0.4982, 0.8152, 0.0993], ["O", 0.1974, 0.7646, 0.0507], ["O", 0.8486, 0.1111, 0.298], ["Zn", 0.3232, 0.3848, 0.5667], ["Zn", 0.0935, 0.6029, 0.131], ["Zn", 0.3531, 0.9903, 0.1849], ["O", 0.6263, 0.2021, 0.3609], ["O", 0.5265, 0.8723, 0.2371], ["O", 0.4149, 0.401, 0.9843], ["Zn", 0.2942, 0.7089, 0.9366], ["Zn", 0.7062, 0.7533, 0.1783], ["O", 0.4927, 0.1001, 0.5221], ["O", 0.5117, 0.5986, 0.6171], ["O", 0.8311, 0.4948, 0.1922], ["O", 0.8133, 0.1767, 0.7627], ["O", 0.3854, 0.8003, 0.8504], ["O", 0.1389, 0.121, 0.683], ["Zn", 0.9772, 0.7448, 0.3803], ["O", 0.397, 0.6992, 0.1331], ["Zn", 0.1792, 0.9239, 0.0267], ["Zn", 0.3786, 0.3428, 0.1317], ["O", 0.7876, 0.4376, 0.7351], ["Ga", 0.5446, 0.1241, 0.9913], ["Ga", 0.0039, 0.3235, 0.0702], ["O", 0.0578, 0.4692, 0.3872], ["O", 0.7105, 0.7048, 0.5513], ["Zn", 0.7654, 0.8452, 0.4838], ["O", 0.6246, 0.0527, 0.099], ["O", 0.0133, 0.5498, 0.841], ["Ga", 0.4011, 0.6381, 0.5166], ["O", 0.2589, 0.5633, 0.8957], ["Ga", 0.1132, 0.1161, 0.519], ["O", 0.2659, 0.8806, 0.2697], ["Ga", 0.55, 0.7881, 0.3573], ["Zn", 0.1946, 0.5591, 0.3868], ["O", 0.382, 0.4047, 0.7185], ["O", 0.4211, 0.1007, 0.2799], ["O", 0.1773, 0.3561, 0.6006], ["O", 0.0956, 0.971, 0.4769], ["O", 0.4889, 0.0386, 0.88], ["O", 0.0909, 0.6603, 0.4891], ["Zn", 0.5634, 0.1597, 0.219]]}, "structure_after_r2scan": {"lattice_angstrom": [[12.715, -0.18, -0.163], [-0.18, 11.804, -0.241], [-0.163, -0.241, 12.086]], "sites_fractional": [["Ga", 0.7371, 0.6182, 0.4308], ["Zn", 0.7053, 0.7617, 0.9164], ["Ga", 0.7443, 0.9742, 0.0638], ["O", 0.881, 0.6105, 0.4082], ["Ga", 0.9741, 0.0709, 0.0043], ["Zn", 0.4002, 0.8235, 0.6951], ["Ga", 0.6062, 0.6988, 0.6624], ["Zn", 0.1801, 0.7759, 0.5766], ["O", 0.0182, 0.9326, 0.0403], ["O", 0.3211, 0.7347, 0.5845], ["Zn", 0.1323, 0.9559, 0.3151], ["Zn", 0.7868, 0.205, 0.9326], ["Zn", 0.5075, 0.4531, 0.3806], ["O", 0.304, 0.5152, 0.467], ["O", 0.7199, 0.9919, 0.495], ["Ga", 0.1676, 0.1677, 0.149], ["Zn", 0.576, 0.9661, 0.5693], ["O", 0.5955, 0.3115, 0.621], ["Ga", 0.8573, 0.916, 0.825], ["Ga", 0.7973, 0.4542, 0.0507], ["O", 0.8735, 0.3376, 0.9934], ["O", 0.9749, 0.6848, 0.0696], ["O", 0.4376, 0.3251, 0.4473], ["O", 0.8146, 0.8616, 0.1385], ["O", 0.2353, 0.9652, 0.8755], ["Ga", 0.0079, 0.9465, 0.574], ["Zn", 0.3489, 0.0607, 0.5545], ["O", 0.7309, 0.9382, 0.9075], ["O", 0.1033, 0.8752, 0.6714], ["O", 0.6311, 0.0705, 0.6908], ["Zn", 0.1571, 0.2755, 0.7302], ["Ga", 0.3755, 0.94, 0.908], ["O", 0.2052, 0.6304, 0.2357], ["Zn", 0.5185, 0.4432, 0.6889], ["O", 0.6558, 0.6576, 0.7984], ["O", 0.6025, 0.6276, 0.1841], ["O", 0.9232, 0.8336, 0.5126], ["Zn", 0.6129, 0.9568, 0.801], ["Ga", 0.9486, 0.157, 0.7498], ["O", 0.9591, 0.0363, 0.8505], ["O", 0.9297, 0.0663, 0.6235], ["O", 0.33, 0.9682, 0.6716], ["Zn", 0.0619, 0.3664, 0.5058], ["Zn", 0.9475, 0.4418, 0.7428], ["O", 0.6599, 0.4889, 0.3855], ["Ga", 0.3321, 0.4264, 0.8565], ["Ga", 0.7739, 0.0699, 0.6375], ["O", 0.2709, 0.1352, 0.4481], ["O", 0.4695, 0.6414, 0.3717], ["Zn", 0.6713, 0.489, 0.224], ["Ga", 0.2674, 0.7618, 0.1887], ["O", 0.8384, 0.0975, 0.0399], ["O", 0.4129, 0.9303, 0.0569], ["O", 0.6606, 0.4104, 0.0751], ["Ga", 0.5471, 0.2308, 0.4898], ["Ga", 0.1292, 0.4743, 0.9172], ["Ga", 0.753, 0.1218, 0.4112], ["O", 0.2676, 0.2721, 0.2046], ["Ga", 0.1986, 0.9854, 0.7311], ["Zn", 0.4641, 0.9777, 0.3657], ["Ga", 0.5623, 0.3552, 0.9728], ["O", 0.0617, 0.1969, 0.0383], ["Ga", 0.9739, 0.1793, 0.3098], ["O", 0.6293, 0.8063, 0.045], ["O", 0.0004, 0.4806, 0.6021], ["O", 0.4981, 0.8609, 0.4688], ["Ga", 0.9556, 0.8311, 0.1303], ["O", 0.0273, 0.2176, 0.4499], ["O", 0.5022, 0.2297, 0.0884], ["Ga", 0.4644, 0.5967, 0.2098], ["O", 0.2342, 0.054, 0.0816], ["O", 0.7873, 0.9182, 0.6937], ["Ga", 0.714, 0.5197, 0.8184], ["Ga", 0.9969, 0.5802, 0.4963], ["O", 0.8656, 0.7717, 0.8762], ["Zn", 0.9339, 0.4653, 0.286], ["Ga", 0.9288, 0.647, 0.9274], ["O", 0.7997, 0.5621, 0.9426], ["O", 0.0083, 0.2956, 0.7638], ["O", 0.7045, 0.7485, 0.3536], ["Zn", 0.622, 0.2199, 0.754], ["O", 0.0801, 0.4564, 0.0592], ["O", 0.7783, 0.2024, 0.5444], ["O", 0.9672, 0.3119, 0.227], ["O", 0.0325, 0.8288, 0.2588], ["Zn", 0.3396, 0.2234, 0.3399], ["O", 0.4502, 0.4465, 0.2265], ["O", 0.6002, 0.4221, 0.8331], ["O", 0.5545, 0.8408, 0.6916], ["O", 0.6284, 0.2184, 0.9154], ["O", 0.0835, 0.0984, 0.2502], ["O", 0.2024, 0.3492, 0.8658], ["Zn", 0.7583, 0.3343, 0.6236], ["Ga", 0.503, 0.8263, 0.1079], ["O", 0.201, 0.7655, 0.0487], ["O", 0.8478, 0.1058, 0.3075], ["Zn", 0.3184, 0.3836, 0.558], ["Zn", 0.0971, 0.6143, 0.1258], ["Zn", 0.3418, 0.01, 0.1776], ["O", 0.6315, 0.1987, 0.3667], ["O", 0.5359, 0.8684, 0.253], ["O", 0.4212, 0.3916, 0.9718], ["Zn", 0.2979, 0.7061, 0.9398], ["Zn", 0.7047, 0.7554, 0.1868], ["O", 0.4891, 0.09, 0.5095], ["O", 0.5074, 0.5882, 0.6074], ["O", 0.8263, 0.5115, 0.1905], ["O", 0.8032, 0.1857, 0.7701], ["O", 0.3875, 0.7931, 0.8534], ["O", 0.1461, 0.1156, 0.6754], ["Zn", 0.9741, 0.7688, 0.3827], ["O", 0.3983, 0.707, 0.1322], ["Zn", 0.1662, 0.9207, 0.0111], ["Zn", 0.3823, 0.3321, 0.1208], ["O", 0.7974, 0.4592, 0.7128], ["Ga", 0.5472, 0.1122, 0.997], ["Ga", 0.9946, 0.3282, 0.0805], ["O", 0.0545, 0.4792, 0.3847], ["O", 0.7126, 0.6946, 0.5639], ["Zn", 0.7781, 0.8442, 0.5389], ["O", 0.6284, 0.0518, 0.1073], ["O", 0.017, 0.55, 0.8541], ["Ga", 0.3969, 0.6305, 0.5105], ["O", 0.2578, 0.5548, 0.9062], ["Ga", 0.1418, 0.1463, 0.5144], ["O", 0.2717, 0.8936, 0.2717], ["Ga", 0.5621, 0.7715, 0.3664], ["Zn", 0.1891, 0.5684, 0.3778], ["O", 0.3749, 0.4053, 0.7143], ["O", 0.4309, 0.1013, 0.2765], ["O", 0.1867, 0.307, 0.577], ["O", 0.1033, 0.9912, 0.4712], ["O", 0.491, 0.0309, 0.8773], ["O", 0.0986, 0.6893, 0.4675], ["Zn", 0.5677, 0.1588, 0.2228]]}, "run_times": ["r²SCAN and HSE06 on the channel in our DFT code, 2 runs (3 to 12 atoms): 8 to 30 s each on 16 vCPUs (AMD EPYC, Intel Xeon).", "melt, quench and vibrations of the glass with PET-MAD, 6 runs (135 atoms): 3,164 to 4,138 s each on 4 vCPUs (AMD EPYC).", "r²SCAN relaxation of the glass in our DFT code, 6 runs (135 atoms): 243 to 547 s each on 16 vCPUs (AMD EPYC, Intel Xeon).", "levels of the glass in our DFT code, once with HSE06 and twice with dielectric-dependent PBE0, 6 runs (135 atoms): 527 to 1,126 s each on 16 vCPUs (AMD EPYC, Intel Xeon).", "melt and quench of the film with PET-MAD, 16 runs (156 atoms): 2,494 to 3,147 s each on 4 vCPUs (AMD EPYC, Intel Xeon).", "relaxation of the sheet on the film with PET-MAD and D3, 16 runs (192 atoms): 494 to 1,355 s each on 4 vCPUs (AMD EPYC, Intel Xeon).", "r²SCAN+rVV10 relaxation of the stack in our DFT code, 16 runs (192 atoms): 72 to 145 s each on 16 vCPUs (AMD EPYC, Intel Xeon)."]}